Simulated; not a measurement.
{"formula": "EuBrCl", "space_group": "Pnma", "property": "magnetic ground state among collinear orders", "method": {"name": "r²SCAN+rVV10", "program": "dft", "known_error": "On compounds whose moments are Eu's in our tests, it told rightly whether a magnet has a net moment or is an antiferromagnet in 40 of 65, gave a net moment to 25 of the 51 antiferromagnets, and gave moments to all 6 that have no magnetic order. Its competing phases and elements may have used any of our builds. Put on one zero, their energies agreed within 0.13 meV per atom in nine of ten, but about one magnetic run in fifty ended in another state."}, "notes": ["The moments are spins alone, and a site's is that within a sphere whose radius is about 0.4 of its atom's shortest bond.", "r²SCAN can make the volume of a compound of divalent Eu 5% too small.", "r²SCAN puts europium's filled 4f states too high, so the real gap may be much wider than r²SCAN's."], "caution": "Some of these results are doubtful; see the notes after them.", "values": {"magnetic_order": "ferromagnetic", "kind_of_order_is_decided_in_this_method": true, "net_moment_μB_per_formula_unit": 7.0, "magnetisation_T": 1.04, "site_moments_μB": {"Eu": 6.88}, "list_of_orders": [{"order": "parallel spins", "energy_meV_per_magnetic_atom": 0}, {"order": "spins opposed in 1/4 of the Eu–Eu pairs at 4.48 Å, half at 4.82 Å and half at 6.34 Å", "energy_meV_per_magnetic_atom": 1.2}, {"order": "spins opposed in 1/8 of the Eu–Eu pairs at 4.48 Å, 1/4 at 4.82 Å and 1/4 at 6.34 Å", "energy_meV_per_magnetic_atom": 1.4}, {"order": "spins opposed in 1/4 of the Eu–Eu pairs at 4.48 Å, none at 4.82 Å and half at 6.34 Å", "energy_meV_per_magnetic_atom": 1.8}, {"order": "spins opposed in half of the Eu–Eu pairs at 4.48 Å, all at 4.82 Å and all at 6.34 Å", "energy_meV_per_magnetic_atom": 2.2}]}, "structure": {"cell": {"a": 7.756, "b": 4.491, "c": 9.027}, "sites": [["Eu", "4c", 0.2328, 0.25, 0.126], ["Br", "4c", 0.4723, 0.25, 0.8319], ["Cl", "4c", 0.356, 0.25, 0.4338]], "relaxed_in": "r²SCAN+rVV10", "starting_structure": "a calculated one from the Materials Project"}, "ground_state": {"method": "r²SCAN+rVV10", "program": "dft", "energy_above_hull_meV_per_atom": 0}, "notes_on_the_results": {"notes": ["By their coarse meshes of k-points, the list's energies can be several meV off.", "The pairs that Br bridges at over 140° are Eu–Br–Eu at 6.34 Å (151°).", "This is the lowest state found from 12 collinear starts. The list's distances and energies, per Eu, are from rougher runs with fewer k-points, on the structure relaxed from parallel spins. With the full k-points, and relaxed only where that promised a gain, the best other state lies 1.2 meV per Eu higher. The list leaves out further states, from +2.1 up."]}}